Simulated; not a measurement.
{"formula": "BaGa2As2", "space_group": "P2_1/c", "property": "point defect", "of": {"defect": "Sn on As's site", "site": ["As", "4e", 0.2351, 0.6805, 0.0488]}, "method": {"name": "HSE06 supercell at one k-point, with the atoms held where r²SCAN+rVV10 left them after a search in PBEsol, and corrected for its size", "program": "VASP 6.6.1, with our DFT code for the band gap and the permittivities, and pydefect 0.10.1 for the correction", "known_error": "Only two deep acceptors' levels were checked, which were 0.06 and 0.13 eV deeper than measured."}, "notes": ["Charges from +1 to −1 were calculated, in a supercell of 60 atoms whose images lie 9.9 Å apart. There, at one mean-value k-point, away from Γ, VASP relaxed twelve defect structures with PBEsol, and then, with r²SCAN+rVV10, the best at each charge that the defect held. A relaxation stops, often at its first step in the second functional, once it is predicted to gain under 4 meV more in the first or 8 meV in the second, and that gain is counted. One that runs out of steps may have up to 50 meV left. The size correction (after Kumagai and Oba) uses a static permittivity of 18 to 21 by axis. Of two sites it is on the one that is lowest at a charge of −1, by 0.06 eV in PBEsol. Its other charges were started only there, and on another site its levels may differ.", "Only the nearest neighbours are listed, so longer bonds may be left out.", "The remaining notes are on the crystal's structure and ground state.", "The gap in r²SCAN+rVV10 is typically 20 to 30% too narrow, by our tests."], "caution": "Some of these results are doubtful; see the notes after them.", "values": {"host_band_gap_eV": 1.73, "stable_charges": null, "transition_levels": null}, "structure": {"cell": {"a": 7.475, "b": 9.888, "c": 7.627, "beta": 115.39}, "sites": [["Ba", "4e", 0.0867, 0.1009, 0.2808], ["Ga", "4e", 0.4378, 0.0137, 0.7593], ["Ga", "4e", 0.4446, 0.7101, 0.8691], ["As", "4e", 0.2351, 0.6805, 0.0488], ["As", "4e", 0.2881, 0.1106, 0.9695]], "relaxed_in": "r²SCAN+rVV10", "starting_structure": "a measured one from the Crystallography Open Database"}, "ground_state": {"method": "r²SCAN+rVV10", "program": "our DFT code", "energy_above_hull_meV_per_atom": 0, "magnetic_order": "none"}, "notes_on_the_results": {"notes": ["VASP then ran HSE06 on two of the defect's structures and on the perfect cell, with the atoms held. Those are the states that were stable in r²SCAN or might become so, and the hybrid hasn't tested any other charge. The valence-band top is the perfect cell's highest level, moved by r²SCAN's step from its k-point to the true top, and the gap of 1.7 eV is HSE06's by our DFT code.", "A charge of +1 isn't counted, since its last carriers are probably the band's own, which only so small a cell holds near the defect.", "As the Fermi level rises through the gap, the defect's charge seems to go from +1 to −1. (+1/−1) isn't settled: at a charge of 0, the search for a trapped hole found only one that has at most a quarter of its orbital on any one atom, and whose depth this method can't give. The charge of +1 may not be stable at all, since the state at a charge of 0 may lie lower.", "Counting from the valence-band top, the study from r²SCAN+rVV10's energies, in the same gap, has (+1/−1) unsettled at 0.22 eV. Not all of that study's levels are settled.", "At a charge of −1, it has 3 Ga at 2.62 to 2.67 Å, where As had 3 Ga at 2.50 to 2.54 Å. At a charge of +1, it has 3 Ga at 2.60 to 2.69 Å, where As had 3 Ga at 2.50 to 2.54 Å.", "At a charge of +1 a carrier has a wide orbital, which in so small a cell gains up to 0.09 eV too much by exchange with itself, so it may be bound that much less.", "These further numbers aren't settled. By HSE06's own states, at +1 and −1, (+1/−1) lies 0.38 eV above the valence-band top. The energy of a hole in a wide orbital depends on the cell. At its one k-point, the perfect crystal's highest filled level lies 0.12 eV below the valence-band top, and the hole gains up to 0.09 eV by exchange with itself.", "In r²SCAN another spin lay about as low at a charge of +1. The hybrid wasn't run with that spin, so such a charge may be more stable than it seems here.", "The remaining notes are on the crystal's structure and ground state.", "Learned potentials relaxed some other structures of this formula and put them higher, and DFT didn't calculate them, so one may still be lower."]}, "run_times": {"this_property": ["Our DFT code, r²SCAN single point, 2 runs (20 atoms): 14 s (3×3×3 k-mesh) and 37 s (90 k-points) on 4 vCPUs.", "Our DFT code, r²SCAN single point with band energies, 4 runs (20 atoms): from 20 s (3×3×3 k-mesh, bands at 26 k-points) to 63 s (3×3×3 k-mesh, bands at 44 k-points) on 4 vCPUs, summing to 2.4 min.", "Our DFT code, r²SCAN single point with band energies, 2 runs (20 atoms, 3×3×3 k-mesh): 9 s (bands at 17 k-points) and 13 s (bands at 44 k-points) on 16 vCPUs (AMD EPYC).", "Our DFT code, HSE06 single point with band energies (20 atoms, 3×3×3 k-mesh, bands at 4 k-points): 3.0 min on 32 vCPUs (AMD EPYC).", "Our DFT code, r²SCAN DFPT Γ-point phonons, permittivity and Born charges with their ground state (20 atoms, 45 k-points, 144-point k-mesh for the density and further k-points of its own for the field's response): 14 s on one H100 GPU.", "pydefect, finite-size charge corrections, 17 runs: 2 to 4 s each on 4 vCPUs (AMD EPYC), summing to 46 s.", "Its runs, timed or not, include those on the perfect crystal, and the semilocal search for the defect's structures."]}}